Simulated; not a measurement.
{"formula": "MnCuAs", "space_group": "Pnma", "property": "electric field gradients and quadrupole couplings", "method": {"name": "r²SCAN", "program": "dft", "known_error": "In our tests on 74 crystals, none a known magnet or with a U, 83 quadrupole couplings lay typically 10% from the measured ones, but small ones can be far off, and in four salts with nearly degenerate d orbitals Fe's Mössbauer splittings were mostly 1.6 to 3 times too large."}, "notes": ["The gradients are for atoms at rest. Vzz is the tensor's principal value of largest size. A coupling is the size of eQVzz/h, for the isotope's tabulated quadrupole moment Q (Stone, IAEA, INDC(NDS)-0833, 2021).", "The gradients are those of the magnetic state, whose order, uneven filling of the orbitals or slight distortion can give a site a gradient or an asymmetry that the structure's symmetry forbids. Where it makes a site's atoms differ, the largest is given. An NQR line leaves out the hyperfine field of that order, which would split it.", "The remaining notes are on the crystal's structure and ground state.", "r²SCAN can choose the wrong magnetic order, or give one to a crystal that really has none."], "caution": "The crystal's structure or ground state is in some doubt; see the notes after the results.", "values": {"sites": {"Mn": {"Vzz_1e21_V_per_m2": -1.73, "asymmetry": 0.31, "isotope": "55Mn", "quadrupole_coupling_size_MHz": 13.8, "highest_NQR_line_MHz": 4.06}, "Cu": {"Vzz_1e21_V_per_m2": -0.54, "asymmetry": 0.29, "Vzz_axis": "towards a neighbouring As", "isotope": "63Cu", "quadrupole_coupling_size_MHz": 2.86, "highest_NQR_line_MHz": 1.45}, "As": {"Vzz_1e21_V_per_m2": 4.82, "asymmetry": 0.53, "isotope": "75As", "quadrupole_coupling_size_MHz": 36.2, "highest_NQR_line_MHz": 18.9}}}, "structure": {"cell": {"a": 6.554, "b": 3.845, "c": 7.22}, "sites": [["Mn", "4c", 0.0388, 0.25, 0.1768], ["Cu", "4c", 0.1182, 0.25, 0.5567], ["As", "4c", 0.2425, 0.25, 0.875]], "relaxed_in": "r²SCAN", "starting_structure": "a calculated one from the Materials Project"}, "ground_state": {"method": "r²SCAN", "program": "dft", "energy_above_hull_meV_per_atom": 49, "magnetic_order": "antiferromagnetic"}, "notes_on_the_results": {"notes": ["By Löwdin's projections, Cu's d orbitals hold 9.77 electrons, and dxy + dx²−y² − (dxz + dyz)/2 − dz² is +0.01, with z along the axis of Vzz. These counts move charge from anions to cations, so they compare only between sites with like neighbours, and to about 0.03 electron. A positive imbalance makes Vzz more positive, but uneven p orbitals, which aren't counted, often outweigh it.", "The remaining notes are on the crystal's structure and ground state.", "Calculated moments can open a gap as narrow as this crystal's in one that is really a metal, as r²SCAN's do in TaSe₂, though a real gap may also be wider."]}, "run_times": {"this_property": ["r²SCAN single point with electric field gradients (12 atoms, 224 k-points, spin-polarised): 2.5 min on 4 vCPUs (AMD EPYC).", "r²SCAN single point (12 atoms, 224 k-points, spin-polarised): 3.2 min on 4 vCPUs (AMD EPYC).", "Together these used 22 vCPU-minutes."]}}